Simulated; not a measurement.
{"formula": "Li2LaNpO2Se2", "space_group": "P4mm", "property": "altermagnetism and spin splitting", "method": {"name": "r²SCAN", "program": "dft", "known_error": "Its classing of a given order agreed with a second analysis for all 137 antiferromagnets in our tests, so it is as sure as the calculated order and structure."}, "notes": ["These values belong to the calculated collinear order, which may well not be the real one, and another order would have others.", "In the calculated order, spins are opposed in all of the Np–Np pairs at 4.04 Å and in none at 5.72 Å. The real crystal's pattern can be another.", "The values leave out spin–orbit coupling.", "The remaining notes are on the crystal's structure and ground state.", "A partly filled 5f shell has several states in r²SCAN, and a calculation can end in one that is up to 0.1 eV per atom above the lowest, with another gap and another ranking of the magnetic orders.", "The moments on neptunium are the spins alone, without the orbital moment, which opposes the spin and is usually as large or larger. The real moments on neptunium, and their order, may be quite different, or they may vanish.", "r²SCAN puts the filled 5f levels of neptunium too high and the empty ones too low, so the real gap may be much wider than r²SCAN's.", "With spin–orbit coupling a gap in r²SCAN is usually too narrow, so it needn't be nearer the real one than the gap without.", "r²SCAN can choose the wrong magnetic order, or give one to a crystal that really has none."], "values": {"is_altermagnet": false, "largest_spin_moment_within_a_sphere_μB": 3.32}, "structure": {"cell": {"a": 4.042, "c": 9.048}, "sites": [["Li", "2c", 0.5, 0, 0], ["La", "1a", 0, 0, 0.3693], ["Np", "1b", 0.5, 0.5, 0.6398], ["O", "2c", 0.5, 0, 0.5086], ["Se", "1a", 0, 0, 0.8314], ["Se", "1b", 0.5, 0.5, 0.1749]], "relaxed_in": "r²SCAN", "starting_structure": "a calculated one from the Open Quantum Materials Database"}, "ground_state": {"method": "r²SCAN", "program": "dft", "energy_above_hull_meV_per_atom": 21, "magnetic_order": "antiferromagnetic"}, "notes_on_the_results": {"notes": ["It isn't an altermagnet, since a translation takes one spin's atoms to the other's, which makes the two spins' bands the same at every k-point. None of the orders that were searched is one."]}}